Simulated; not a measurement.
{"formula": "CsRb3Cu2As2", "space_group": "Pm", "property": "spin–orbit splittings at the band edges", "method": {"name": "r²SCAN with spin–orbit coupling", "program": "dft", "known_error": "In our tests on 11 semiconductors with no atom heavier than tellurium, r²SCAN's split-off energies were typically 5% under the measured ones (in Carrier and Wei, arXiv:cond-mat/0403409), while its gaps are usually too narrow, and its spin splittings have had only one test against measurement (Sakano et al., arXiv:1205.3005)."}, "notes": ["The bands, and so the gap, were made self-consistent with spin–orbit coupling, with no atom moved.", "The remaining notes are on the crystal's structure and ground state.", "The gap in r²SCAN+rVV10 is typically 20 to 30% too narrow, by our tests."], "values": {"r²SCAN_gap_without_the_coupling_eV": 1.2, "r²SCAN_gap_with_the_coupling_eV": 1.19, "valence_top_at": "Γ", "conduction_bottom_at": "Γ", "valence_spin_splitting_meV": 0, "valence_spin_splitting_coefficient_α_eV_Å": "under 0.05", "conduction_spin_splitting_meV": 0, "conduction_spin_splitting_coefficient_α_eV_Å": 0.08}, "structure": {"cell": {"a": 6.258, "b": 6.115, "c": 6.878, "beta": 108.99}, "sites": [["Cs", "1a", 0, 0, 0], ["Rb", "1a", 0.3494, 0, 0.6774], ["Rb", "1b", 0.0812, 0.5, 0.3454], ["Rb", "1b", 0.7392, 0.5, 0.6708], ["Cu", "2c", 0.5464, 0.2516, 0.177], ["As", "1a", 0.7524, 0, 0.4175], ["As", "1b", 0.3351, 0.5, 0.9368]], "relaxed_in": "r²SCAN+rVV10", "starting_structure": "a calculated one from the Open Quantum Materials Database"}, "ground_state": {"method": "r²SCAN+rVV10", "program": "dft", "energy_above_hull_meV_per_atom": 5, "magnetic_order": "none"}, "notes_on_the_results": {"notes": ["Without the coupling, neither edge is a threefold level that lies clear of the other bands, so no split-off energy is given.", "Spins at the valence edge: the band's two branches lie within 1 meV of each other. Near Γ they have no splitting that is linear in k, or one with a coefficient under 0.05 eV Å. The fit gives about 0.022, which is too small to be resolved here.", "Spins at the conduction edge: the band's two branches lie within 1 meV of each other. Near Γ they part by 2αk, with a linear coefficient α of 0.08 eV Å along [0 1 0] and next to nothing across it. The spins keep mostly to one axis, along [2 0 −1]. Their component along it makes up 96% of their squared length, with each direction of k weighted by its splitting squared. Rashba's pattern makes up 60% of the spins' squared length, with the same weights."]}, "run_times": {"this_property": ["r²SCAN single point, 2 runs (8 atoms): 11 s (36 k-points) and 34 s (150 k-points) on 4 vCPUs (Intel Xeon).", "r²SCAN single point with band energies (8 atoms, 36 k-points, bands at 113 k-points): 21 s on 16 vCPUs (Intel Xeon).", "r²SCAN single point with band energies (8 atoms, 36 k-points, bands at 5 k-points): 11 s on 4 vCPUs (Intel Xeon).", "r²SCAN+SOC single point with band energies (8 atoms, 36 k-points, with a search for the band edges over many further k-points): 34 s on 16 vCPUs (AMD EPYC).", "Together these used 18 vCPU-minutes."]}}